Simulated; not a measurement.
{"formula": "Ca3Fe4P4", "space_group": "I-43m", "property": "band gap and magnetic moments under pressure", "method": {"name": "r²SCAN, from cells of slightly less and more volume with the shape and atoms relaxed, at 0 K", "program": "dft", "known_error": "In our tests of r²SCAN on nine mostly stiff crystals without moments, the gap's dE/d ln V was on average 1.0 eV from the measured one and its dE/dP 7 meV per GPa, though a soft crystal's error per GPa can be many times that, and those tests say nothing of a magnet's slopes."}, "notes": ["The remaining notes are on the crystal's structure and ground state.", "r²SCAN puts the magnetic metals Cr, Fe and Co too low in energy beside many of their compounds, so one that has been made can seem unstable, most of all where that element is among its competing phases.", "r²SCAN's large moments can open a gap in a chalcogenide or pnictide of Fe, Co or Ni that is really a metal, as FeSe is, though a real gap may also be over twice as wide.", "r²SCAN can choose the wrong magnetic order, or give one to a crystal that really has none."], "caution": "Some of these results are doubtful; see the notes after them.", "structure": {"cell": {"a": 7.148}, "sites": [["Ca", "6b", 0, 0.5, 0.5], ["Fe", "8c", 0.1328, 0.1328, 0.1328], ["P", "8c", 0.3132, 0.3132, 0.3132]], "relaxed_in": "r²SCAN", "starting_structure": "a calculated one from the Alexandria database"}, "values": {"gap_slope_with_pressure_meV_per_GPa": 18.6, "gap_slope_with_log_volume_eV": -1.36, "least_direct_gap_slope_with_log_volume_eV": -0.59, "log_moment_slope_with_log_volume": 1.6, "hydrostatic_bulk_modulus_GPa": 72.7}, "ground_state": {"method": "r²SCAN", "program": "dft", "energy_above_hull_meV_per_atom": 56, "band_gap_eV": 0.45, "magnetic_order": "antiferromagnetic"}, "notes_on_the_results": {"notes": ["With 2% less and more volume (steps of 0.02 in ln V), and the shape and atoms relaxed, in the same magnetic order, the pressure changes by +1.54 and −1.37 GPa, which is a bulk modulus of 72.7 GPa.", "The r²SCAN gap changes by +24 meV when squeezed and by −30 meV when stretched, so dE/d ln V is −1.36 eV and dE/dP is 18.6 meV per GPa.", "The least direct gap changes by +13 meV when squeezed and by −11 meV when stretched, so its dE/d ln V is −0.59 eV and its dE/dP is 8.1 meV per GPa.", "The integral of the spin density's size, which is 1.00 μB per atom, changes by −3.32% when squeezed and by +3.09% when stretched, so d ln m/d ln V is 1.60.", "A slope of under 1 eV in the volume is within the method's error, so even its sign is unsure."]}, "run_times": {"this_property": ["r²SCAN relaxation in a fixed cell, 3 runs (22 atoms, 108 k-points, spin-polarised): from 12 s (1 step) to 31 s (3 steps) on 16 vCPUs (Intel Xeon), summing to 69 s.", "r²SCAN single point with band energies, 3 runs (22 atoms, 108 k-points, bands at 17 k-points, spin-polarised): 12 to 22 s each on 16 vCPUs, summing to 55 s.", "Together these used 33 vCPU-minutes."]}}